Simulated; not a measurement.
{"formula": "CeCoIn5", "space_group": "P4/mmm", "property": "relaxed structure and ground state", "method": {"name": "vdW-DF3-opt2", "program": "VASP 6.6.1", "in_general": "The crystal is relaxed with density functional theory in VASP, a plane-wave PAW code, using vdW-DF3-opt2, a nonlocal van der Waals functional, with spin. DFT starts from a learned potential's guess (PET-MAD or PET-OMat) where that lies near the starting structure, and from the starting structure too where the guess goes far. A few collinear magnetic orders are tried wherever a moment survives, and the relaxation keeps the starting symmetry unless such an order lowers it. All this is at 0 K, for perfectly ordered crystals, without zero-point energy, spin–orbit coupling or a Hubbard U. VASP gives the energies, forces and stresses, and our own optimiser moves the atoms and the cell, with the stress corrected for the finite cutoff.", "caveats": ["A partly filled f shell can have several states, which VASP didn't search, so this one may not be the lowest. We haven't tested this functional against measurements on such crystals."]}, "notes": ["Ce's 4f electrons are in the valence. Functionals often place such levels poorly, and we haven't tested vdW-DF3-opt2 on them.", "A partly filled f shell can have several states, which VASP didn't search, so this one may not be the lowest. We haven't tested this functional against measurements on such crystals."], "caution": "Some of these results are doubtful; see the notes after them.", "values": {"volume_Å3_per_atom": 22.59, "density_g_per_cm3": 8.12, "formation_energy_eV_per_atom": -0.265, "band_gap_eV": 0.0, "magnetic_order": "ferromagnetic", "net_spin_moment_μB_per_formula_unit": 0.91, "largest_atomic_spin_moment_μB": 0.74}, "structure": {"cell": {"a": 4.591, "c": 7.504}, "sites": [["Ce", "1a", 0, 0, 0], ["Co", "1b", 0, 0, 0.5], ["In", "1c", 0.5, 0.5, 0], ["In", "4i", 0, 0.5, 0.3084]], "relaxed_in": "vdW-DF3-opt2", "starting_structure": "a measured one from the Crystallography Open Database", "before_relaxation": {"space_group": "P4/mmm", "cell": {"a": 4.601, "c": 7.54}, "sites": [["Ce", "1a", 0, 0, 0], ["Co", "1b", 0, 0, 0.5], ["In", "1c", 0.5, 0.5, 0], ["In", "4i", 0, 0.5, 0.3103]]}}, "measured": ["Measured at an unlisted temperature: a = 4.601 Å and c = 7.540 Å (Izvestiya Akademii Nauk SSSR, Metally, page 213, 1989; COD 1524640). The relaxed volume is 0.9% smaller. In the measured cell, the relaxed fractional coordinates put every atom within 0.02 Å of its measured place."], "notes_on_the_results": {"notes": ["Relaxed CeCoIn₅: space group P4/mmm, 7 atoms in the primitive cell, 22.59 Å³ per atom, 8.12 g/cm³", "Neighbours: Ce has 12 In (4 at 3.25 and 8 at 3.26 Å) [cuboctahedron]. Co has 8 In at 2.71 Å [cube]. In1 has 4 Ce at 3.25 Å and 8 In at 3.26 Å [cuboctahedron]. In2 has 2 Co at 2.71 Å, 7 In (1 at 2.88, 4 at 3.25 and 2 at 3.26 Å) and 2 Ce at 3.26 Å. The shortest Ce–Co distance is 3.75 Å.", "Formation energy: −0.265 eV per atom, from fcc Ce (space group Fm-3m), ferromagnetic hcp Co (space group P6_3/mmc) and tetragonal In (space group I4/mmm).", "Magnetism: undecided, since the lowest states are too close to rank with confidence. One has opposed spins and no net moment, and the results here are for another, which is ferromagnetic, with a net moment of 0.91 μB per formula unit (μ₀M = 0.067 T). The moments within atomic spheres, whose radii are about 0.4 of each atom's shortest bond and so grow with it, are Ce 0.74 μB.", "This is the lowest state found from nine collinear starts. On the structure relaxed from parallel spins, rougher runs with fewer k-points give the states these energies in meV per Ce, by the share of Ce–Ce pairs that are opposed: parallel, 0; none at 4.59 Å and all at 7.50 Å, +1.2; half at 4.59 Å and none at 7.50 Å, +7.0; half at 4.59 Å and half at 7.50 Å, +7.4; all at 4.59 Å and none at 7.50 Å, +11.1. With the full k-points, and relaxed only where that promised a gain, the best other state lies 6.7 meV per Ce higher. The list leaves out further states, from +9.8 up.", "Band gap (vdW-DF3-opt2): none, so it is a metal. The density of states at the Fermi level, averaged over about 0.1 eV, is 0.97 per eV per atom. Its spin polarisation is 48%, in favour of the majority spin."]}, "run_times": {"this_calculation": ["VASP, vdW-DF3-opt2 single point, 17 runs: from 2.2 min (7 atoms, 150 k-points, light settings) to 88 min (14 atoms, 144 k-points, spin-polarised) on 16 vCPUs, summing to 8.9 h.", "VASP, vdW-DF3-opt2 single point, 2 runs (28 atoms, spin-polarised): 2.9 h (64 k-points, light settings) and 4.1 h (72 k-points) on 32 vCPUs.", "The learned potential PET-OMat, finite-difference Hessian to precondition DFT's relaxation, 2 runs: 9 s (7 atoms) and 10 s (28 atoms) on 4 vCPUs (AMD EPYC).", "VASP, vdW-DF3-opt2 relaxation (7 atoms, 128 k-points, spin-polarised, 3 steps): 24 min on 16 vCPUs (Intel Xeon).", "VASP, vdW-DF3-opt2 relaxation, with its SCF unconverged, 2 runs (28 atoms, 72 k-points, spin-polarised): 3.9 to 4.0 h each on 32 vCPUs (AMD EPYC).", "VASP, check of an input that wasn't run, unfinished: 1 s on 32 vCPUs (AMD EPYC).", "VASP, vdW-DF3-opt2 single point with band energies (7 atoms, 288 k-points, bands at 88 k-points, spin-polarised): 14 min on 16 vCPUs (AMD EPYC).", "Together these used 629 vCPU-hours."]}}